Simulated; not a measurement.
{"formula": "Ca3Pt8Cu", "space_group": "R3m", "property": "optical response and colour of a metal", "method": {"name": "r²SCAN", "program": "dft", "known_error": "In our tests on 21 metals, its reflectance near 633 nm missed the measured one by 4 percentage points in the median, but by 19 to 28 in copper, TiN and AuAl₂, and in an earlier test by 38 in VN."}, "notes": ["The spectrum is that of independent particles, without local fields or spin–orbit coupling. The free electrons' damping isn't calculated, but taken as 0.1 eV. The transitions between bands are smeared by 0.1 eV, and their lifetimes, which would smooth peaks and dips, are left out.", "A reflectance is a flat surface's at normal incidence, and the colour is that of its mirror reflection in daylight. They and ε are means over polarisations. The film is free-standing and has that mean ε, and the sunlight is AM1.5G. The sphere is far smaller than the wavelength, and a value for a range is a mean over photon energy.", "The lowest plasmon is taken as the first energy at which ε₁ rises through zero with an ε₂ under 2, or under 5 if that zero is sharp."], "values": {"unscreened_plasma_energy_of_free_electrons_eV": 4.35, "polarisation_of_plasmon_and_onset": "none, as they are those of the mean ε", "lowest_plasmon_eV": null, "interband_onset_eV": null, "reflectance_percent": {"450 nm": 54, "550 nm": 57, "633 nm": 61, "650 nm": 62}, "permittivity_at_633_nm": {"ε1": -7.1, "ε2": 17}, "interband_ε2": {"0.5 eV": 77, "0.75 eV": 53, "1 eV": 28, "1.25 eV": 39, "1.5 eV": 28, "2 eV": 16, "3 eV": 12, "5 eV": 6.0}, "plasmonic_quality_−ε1/ε2_at_633_nm": 0.42, "colour_CIELAB": {"L*": 81, "a*": 0, "b*": 3, "C*": 3}, "sunlight_absorbed_by_an_opaque_piece_percent": 36, "daylight_through_a_10_nm_film_percent": 26, "width_of_hyperbolic_range_eV": 0.0, "absorption_of_a_small_sphere_in_water_um2_per_um3": {"400 to 700 nm": 18, "700 to 1350 nm": 4.6}, "mean_interband_ε2_from_800_to_2500_nm": 42}, "structure": {"cell": {"a": 5.36, "c": 26.225}, "sites": [["Ca", "3a", 0, 0, 0], ["Ca", "3a", 0, 0, 0.1295], ["Ca", "3a", 0, 0, 0.5143], ["Pt", "3a", 0, 0, 0.3163], ["Pt", "3a", 0, 0, 0.8171], ["Pt", "9b", 0.167, 0.833, 0.3995], ["Pt", "9b", 0.1665, 0.8335, 0.9011], ["Cu", "3a", 0, 0, 0.6461]], "relaxed_in": "r²SCAN", "starting_structure": "a calculated one from the Alexandria database"}, "ground_state": {"method": "r²SCAN", "program": "dft", "energy_above_hull_meV_per_atom": 48, "magnetic_order": "none"}, "notes_on_the_results": {"notes": ["The free electrons' plasma energy is 4.35 eV (4.3 across c and 4.4 along c). The mean ε₁ first rises through zero at 5.95 eV, but with an ε₂ of 4.4 that is too damped to count as a plasmon. With such a loss a zero counts only if its width is under a fifth of its energy, and this one's width is 5.52 eV. The mean ε has no plasmon up to 24 eV.", "The mean ε₂ of the transitions between bands is already over 1 at 0.3 eV, the lowest energy that is looked at, so no onset is given.", "The absorption of a small sphere of it in water has no strong, clear peak between 0.5 and 5 eV, but rises to 77 μm² per μm³ by 5 eV. The sphere's plasmon needs ε₁ near −3.5 and a small ε₂.", "From 7.20 eV to 7.54 eV, ε₁ is negative for one polarisation and positive for another, and that is the widest of several such stretches. But to count as hyperbolic it has to be larger in size than ε₂ in both, and no such range is 0.05 eV wide. Within that stretch it comes nearest at 7.37 eV, where ε is 0.09 + 3.9i across c and −0.10 + 3.7i along c."]}, "run_times": {"this_property": ["r²SCAN single point with independent-particle optics (12 atoms, 256 k-points, 217 bands, k·p interpolation between the k-points): 2.2 min on 4 vCPUs (AMD EPYC)."]}}